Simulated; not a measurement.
{"formula": "Rb2Nd2US6", "space_group": "C2/m", "property": "band gap", "method": {"name": "HSE06, without phonons or spin–orbit coupling", "program": "Our DFT code (and our DFT code for the ground state's spin–orbit coupling)", "known_error": "We have no test on such magnets, and in our tests on four magnetic dioxides of actinides HSE06 missed the measured gap by 0.3 eV on average."}, "notes": ["Whether the gap is direct is judged in the zone of the magnetic cell, which is twice as large as the crystal's primitive cell and folds its bands.", "Real 4f levels can lie within the gap, and absorb light below it.", "Spin–orbit coupling, which is left out, splits a partly filled f shell, and may change this gap markedly.", "The remaining notes are on the crystal's structure and ground state.", "Nd is calculated as trivalent, with its 4f electrons held in the core, so their moment and levels are left out. Its PAW file is pslibrary's, regenerated with an added f projector that was set by agreement with VASP.", "A partly filled 5f shell has several states in r²SCAN, and a calculation can end in one that is up to 0.1 eV per atom above the lowest, with another gap and another ranking of the magnetic orders.", "The ground state's moments on uranium are the spins alone, without the orbital moments that spin–orbit coupling brings. The real moments on uranium, and their order, may be quite different, or they may vanish.", "r²SCAN puts the filled 5f levels of uranium too high and the empty ones too low, so the real gap may be much wider than r²SCAN's.", "r²SCAN+rVV10 can choose the wrong magnetic order, or give one to a crystal that really has none."], "caution": "The crystal's structure or ground state is in some doubt; see the notes after the results.", "structure": {"cell": {"a": 7.159, "b": 12.366, "c": 8.093, "beta": 107.48}, "sites": [["Rb", "4g", 0, 0.1699, 0], ["Nd", "4h", 0, 0.3338, 0.5], ["U", "2c", 0, 0, 0.5], ["S", "4i", 0.2524, 0, 0.3084], ["S", "8j", 0.2247, 0.1618, 0.6922]], "relaxed_in": "r²SCAN+rVV10", "starting_structure": "a calculated one from the Alexandria database"}, "values": {"band_gap_eV": 2.66, "gap_type": "indirect, but nearly direct", "least_direct_gap_eV": 2.67, "band_gap_with_spin_orbit_eV": null}, "ground_state": {"method": "r²SCAN+rVV10", "program": "Our DFT code, and our DFT code for spin–orbit coupling", "energy_above_hull_meV_per_atom": 26, "band_gap_eV": 0.84, "band_gap_with_spin_orbit_eV": 0.74, "magnetic_order_without_4f_moments": "antiferromagnetic"}, "notes_on_the_results": {"notes": ["HSE06 with spin–orbit coupling isn't set up here for magnets. The change that the coupling makes in r²SCAN+rVV10 would leave a gap of 2.56 eV, but what it does to this partly filled shell there needn't hold in HSE06.", "The remaining notes are on the crystal's structure and ground state.", "In its magnetic order, a distortion strains the crystal by up to 0.2%, which is averaged out in the structure that is given.", "The earlier builds can't add it with PAW files that hold 4f electrons in the core. The runs started from the ground state's moments, but not from its filling of the f orbitals, and may have ended in another. The two runs' gaps are 0.82 eV with the coupling and 0.91 eV without it, and the gap that is given adds that change to the ground state's own. The run with the coupling was started afresh, and also from the state without it. The starts ended within 0.1 meV per atom of each other, and the first is given. The spins' common axis was held where it started, and another may be lower in energy."]}, "run_times": {"this_property": ["Our DFT code, HSE06 single point with band energies, with its SCF unconverged, 2 runs (22 atoms, 18 k-points, bands at 7 k-points, spin-polarised): 2.6 to 4.5 min each on 32 vCPUs (Intel Xeon).", "Our DFT code, PBEsol+U single point, 2 runs (22 atoms, 4 k-points, spin-polarised): 34 s to 4.5 min each on 4 vCPUs (Intel Xeon).", "Our DFT code, PBEsol+U search for the lowest filling of the orbitals (22 atoms, 4 k-points, spin-polarised, light settings): 5.1 min on 4 vCPUs (Intel Xeon).", "Our DFT code, HSE06 single point with band energies (22 atoms, 18 k-points, bands at 7 k-points, spin-polarised): 57 min on 32 vCPUs (Intel Xeon).", "Together these used 35 vCPU-hours."]}}